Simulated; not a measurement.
{"formula": "Sr2HfSe4", "space_group": "Pbam", "property": "refractive index and optical absorption", "method": {"name": "r²SCAN+rVV10 by independent particles, moved to HSE06's gap, without excitons, local fields, phonons or spin–orbit coupling", "program": "dft", "known_error": "In our tests on 54 crystals with direct gaps over 1.2 eV, it missed the refractive index measured below the gap by 3% on average, while Abbe numbers were about a quarter too high, and absorption near the edge was often only half the measured."}, "notes": ["The onsets share the error of HSE06's gap. In our tests on 150 semiconductors to which it gave 1 to 4 eV, HSE06 missed the measured gap by 0.3 eV on average, and was up to about 1 eV too narrow in ionic ones.", "The remaining notes are on the crystal's structure and ground state.", "The gap in r²SCAN+rVV10 is typically 20 to 30% too narrow, by our tests."], "caution": "Some of these results are doubtful; see the notes after them.", "values": {"refractive_index_at_long_wavelengths": 2.52, "electronic_permittivity": 6.35, "refractive_index_at_589_nm": 2.79, "refractive_index_at_589_nm_by_polarisation": {"along a": 2.67, "along b": 2.7, "along c": 2.99}, "birefringence_at_long_wavelengths": 0.125, "birefringence_at_589_nm": 0.322, "abbe_number": null, "onset_of_direct_absorption_at_1_per_μm_eV": 2.26, "onset_above_band_gap_eV": 0.44, "onset_of_direct_absorption_at_10_per_μm_eV": 3.27, "direct_absorption_at_589_nm_per_μm": 0.075, "efficiency_of_an_ideal_solar_cell_0.5_μm_thick_by_direct_absorption_percent": 13.7}, "structure": {"cell": {"a": 7.635, "b": 12.355, "c": 4.138}, "sites": [["Sr", "4g", 0.0924, 0.3196, 0], ["Hf", "2b", 0, 0, 0.5], ["Se", "4g", 0.2235, 0.051, 0], ["Se", "4h", 0.1213, 0.8011, 0.5]], "relaxed_in": "r²SCAN+rVV10", "starting_structure": "a calculated one from the Alexandria database"}, "ground_state": {"method": "r²SCAN+rVV10", "program": "dft", "energy_above_hull_meV_per_atom": 39, "magnetic_order": "none"}, "notes_on_the_results": {"notes": ["Every transition is moved up by 0.47 eV, which makes the least direct gap 1.82 eV, as in HSE06. That is also its band gap.", "The transition across r²SCAN+rVV10's least direct gap, at Γ, is forbidden or nearly so: its Kane energy 2|p|²/m is under 0.01 eV. The first transition at that point whose mean Kane energy is 1 eV or more lies 1.17 eV higher.", "Direct absorption that is under 1 per μm, but can still matter in a thick piece, begins at the least direct gap of 1.82 eV.", "Some polarisation reaches 1 per μm at 2.21 eV, and at 3.06 eV all of them do, a spread of 0.85 eV. By axis, it is first reached at 2.84 eV along a, 3.06 eV along b and 2.21 eV along c.", "Up to 9 eV, the mean ε₂, smoothed by 0.1 eV, has peaks of 1.3 at 2.7 eV, 9.5 at 3.8 eV and 8.1 at 6.5 eV.", "Light of 589 nm lies above the direct gap, so the index there is the real part of a complex one, which we haven't tested and which can change fast with the wavelength. The mean index rises by 0.2811 from 656 to 486 nm, for an Abbe number of 6.4, which doesn't count, since the crystal absorbs at or near those wavelengths.", "Sunlight (AM1.5G) offers 19.2 mA/cm² above the band gap of 1.82 eV, of which a film 500 nm thick on a mirror, with no reflection at its front, absorbs 9.9. With only the radiative loss of a perfect absorber with that gap, a film's efficiency would be 13.7%.", "Spin–orbit coupling, which is left out, narrows the least direct gap by 0.08 eV, and may move the onsets by as much."]}, "run_times": {"this_property": ["HSE06 single point with band energies (14 atoms, 48 k-points, bands at 1 k-point): 36 s on 32 vCPUs (AMD EPYC).", "r²SCAN+rVV10 single point with independent-particle optics, 2 runs (14 atoms, 48 k-points): 42 s (1 k-point for the optics, 52 empty bands) and 13 min (100 empty bands, k·p interpolation between the k-points) on 4 vCPUs (AMD EPYC).", "Together these used 75 vCPU-minutes."]}}